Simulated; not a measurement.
{"series": "Capture at the (+2/+1) level of defects on a site of Cd in zinc-blende CdTe", "what_changes": "the atom that is put in", "about": "These values are gathered from the members' own records, and the series may have further members that aren't given here. A pair of members is compared in the methods that have both. The methods disagree on it if two put it in opposite orders, each by more than any stated margin, and it's otherwise too close to tell if one is within that margin. Signs are counted likewise. A percentage is null where the mean size is within the margin. Agreement between methods doesn't show that they're right.", "quantities": [{"quantity": "the level above the valence band, in eV", "methods_and_checks": ["DFT, in supercells of 120 to 224 sites, with the screened hybrid HSE06, r²SCAN with 1/ε∞ of exact exchange (DD-r²SCAN), the middle-range hybrid HISS and plain r²SCAN. Each has its own band edges and its own curves, along the line between the two charges' minima. A small v is a vacancy. HSE06's levels passed their lab check, missing 55 measured ones, mostly in Si, Ge and GaN, by 0.13 eV on average (10% of the gap), while HISS's and r²SCAN's failed it. HSE06's differences within a host missed by 0.14 eV, nearly their own mean size, its only three in oxides were about 0.4 eV too shallow, and no gate oxide or silicon nitride was checked."], "members": [{"member": "Ge_Cd", "HSE06": 0.53, "DD-r²SCAN": 0.59, "r²SCAN": 0.23}, {"member": "Zr_Cd", "HSE06": 0.85, "HISS": 0.83, "r²SCAN": 0.72}, {"member": "Nb_Cd", "note": "It's outside the gap in HISS and r²SCAN.", "HISS": 0.0, "r²SCAN": -0.01}, {"member": "Mo_Cd", "HSE06": 0.42, "DD-r²SCAN": 0.52, "HISS": 0.32, "r²SCAN": 0.37}, {"member": "Ru_Cd", "DD-r²SCAN": 0.3}, {"member": "Sn_Cd", "HSE06": 0.67, "HISS": 0.86, "r²SCAN": 0.38}, {"member": "Sb_Cd", "note": "It's outside the gap in r²SCAN.", "HSE06": 0.07, "DD-r²SCAN": 0.18, "HISS": 0.23}, {"member": "Te_Cd", "note": "Its own record has further notes. It's outside the gap in r²SCAN.", "HISS": 0.27, "r²SCAN": 0.0}, {"member": "Hf_Cd", "HSE06": 1.21, "HISS": 1.27, "r²SCAN": 1.02}, {"member": "Ta_Cd", "DD-r²SCAN": 0.52, "HISS": 0.47, "r²SCAN": 0.3}, {"member": "W_Cd", "HSE06": 0.76, "DD-r²SCAN": 0.87, "HISS": 0.75, "r²SCAN": 0.65}, {"member": "Re_Cd", "DD-r²SCAN": 0.44, "HISS": 0.32, "r²SCAN": 0.18}, {"member": "Os_Cd", "DD-r²SCAN": 0.54, "HISS": 0.43, "r²SCAN": 0.33}, {"member": "Ir_Cd", "note": "Its own record has further notes.", "HSE06": 0.09, "HISS": 0.05, "r²SCAN": 0.03}, {"member": "Pb_Cd", "note": "It's outside the gap in r²SCAN.", "HSE06": 0.07, "HISS": 0.2, "r²SCAN": -0.18}]}, {"quantity": "the mean of the two charges' relaxation energies, in eV", "methods_and_checks": ["DFT, in supercells of 120 to 224 sites, with the screened hybrid HSE06, r²SCAN with 1/ε∞ of exact exchange (DD-r²SCAN), the middle-range hybrid HISS and plain r²SCAN. Each has its own band edges and its own curves, along the line between the two charges' minima. A small v is a vacancy. These missed their lab check: 20 in HSE06, mostly in GaN, were too large by 0.17 eV on average (53% of their mean), as an offset and not a factor, though changes within a host were good to 28%."], "members": [{"member": "Ge_Cd", "HSE06": 0.38, "DD-r²SCAN": 0.39, "HISS": 0.43, "r²SCAN": 0.33}, {"member": "Zr_Cd", "HSE06": 0.25, "DD-r²SCAN": 0.25, "HISS": 0.3}, {"member": "Nb_Cd", "HSE06": 0.27, "DD-r²SCAN": 0.27}, {"member": "Mo_Cd", "HISS": 0.4}, {"member": "Ru_Cd", "HISS": 0.35}, {"member": "Sn_Cd", "HSE06": 0.38, "DD-r²SCAN": 0.39, "HISS": 0.42, "r²SCAN": 0.33}, {"member": "Sb_Cd", "DD-r²SCAN": 0.23, "HISS": 0.25, "r²SCAN": 0.18}, {"member": "Te_Cd", "note": "Its own record has further notes.", "HSE06": 0.67, "HISS": 0.72, "r²SCAN": 0.59}, {"member": "Hf_Cd", "DD-r²SCAN": 0.24, "r²SCAN": 0.2}, {"member": "Ta_Cd", "HSE06": 0.25, "DD-r²SCAN": 0.25}, {"member": "W_Cd", "HSE06": 0.33, "DD-r²SCAN": 0.33, "HISS": 0.37}, {"member": "Re_Cd", "HSE06": 0.18, "DD-r²SCAN": 0.18}, {"member": "Os_Cd", "HISS": 0.32}, {"member": "Ir_Cd", "note": "Its own record has further notes.", "HSE06": 0.23, "DD-r²SCAN": 0.23}, {"member": "Pb_Cd", "HSE06": 0.27, "DD-r²SCAN": 0.27, "HISS": 0.32}]}, {"quantity": "the classical barrier to capturing an electron, in eV, where the level is in the gap and the curves give one under 2.5", "methods_and_checks": ["DFT, in supercells of 120 to 224 sites, with the screened hybrid HSE06, r²SCAN with 1/ε∞ of exact exchange (DD-r²SCAN), the middle-range hybrid HISS and plain r²SCAN. Each has its own band edges and its own curves, along the line between the two charges' minima. A small v is a vacancy. These missed their lab check: half of 16 in HSE06 were 0.12 to 2.3 eV where the measured activation energy is under 0.09, so a high one doesn't show that the real capture is slow."], "members": [{"member": "Ge_Cd", "note": "HSE06's, DD-r²SCAN's, HISS's and r²SCAN's rest on an extended curve."}, {"member": "Zr_Cd", "note": "DD-r²SCAN's rests on an extended curve.", "r²SCAN": 0.07}, {"member": "Nb_Cd"}, {"member": "Mo_Cd", "note": "HSE06's, DD-r²SCAN's, HISS's and r²SCAN's rest on an extended curve."}, {"member": "Ru_Cd", "note": "HSE06's, DD-r²SCAN's, HISS's and r²SCAN's rest on an extended curve."}, {"member": "Sn_Cd", "note": "HSE06's, DD-r²SCAN's, HISS's and r²SCAN's rest on an extended curve."}, {"member": "Sb_Cd", "note": "HSE06's rests on an extended curve."}, {"member": "Te_Cd", "note": "Its own record has further notes. HSE06's, DD-r²SCAN's and HISS's rest on an extended curve.", "HSE06": 0.09}, {"member": "Hf_Cd", "note": "DD-r²SCAN's rests on an extended curve.", "HSE06": 0.01, "DD-r²SCAN": 0.07, "r²SCAN": 0.0}, {"member": "Ta_Cd"}, {"member": "W_Cd", "note": "HSE06's, DD-r²SCAN's, HISS's and r²SCAN's rest on an extended curve.", "r²SCAN": 0.07}, {"member": "Re_Cd"}, {"member": "Os_Cd", "note": "HSE06's, DD-r²SCAN's, HISS's and r²SCAN's rest on an extended curve."}, {"member": "Ir_Cd", "note": "Its own record has further notes. HSE06's, DD-r²SCAN's, HISS's and r²SCAN's rest on an extended curve."}, {"member": "Pb_Cd", "note": "HSE06's, DD-r²SCAN's and HISS's rest on an extended curve."}]}, {"quantity": "the classical barrier to capturing a hole, in eV, where the level is in the gap and the curves give one under 2.5", "methods_and_checks": ["DFT, in supercells of 120 to 224 sites, with the screened hybrid HSE06, r²SCAN with 1/ε∞ of exact exchange (DD-r²SCAN), the middle-range hybrid HISS and plain r²SCAN. Each has its own band edges and its own curves, along the line between the two charges' minima. A small v is a vacancy. These missed their lab check: half of 16 in HSE06 were 0.12 to 2.3 eV where the measured activation energy is under 0.09, so a high one doesn't show that the real capture is slow."], "members": [{"member": "Ge_Cd", "HSE06": 0.02, "DD-r²SCAN": 0.04, "HISS": 0.06, "r²SCAN": 0.0}, {"member": "Zr_Cd"}, {"member": "Nb_Cd", "HSE06": 0.02, "DD-r²SCAN": 0.01}, {"member": "Mo_Cd", "note": "HSE06's, DD-r²SCAN's and r²SCAN's rest on an extended curve.", "HSE06": 0.0, "DD-r²SCAN": 0.02, "HISS": 0.0, "r²SCAN": 0.0}, {"member": "Ru_Cd", "HSE06": 0.01, "DD-r²SCAN": 0.0, "HISS": 0.04, "r²SCAN": 0.01}, {"member": "Sn_Cd", "HSE06": 0.08, "r²SCAN": 0.0}, {"member": "Sb_Cd", "HSE06": 0.02, "DD-r²SCAN": 0.0, "HISS": 0.0}, {"member": "Te_Cd", "note": "Its own record has further notes.", "HSE06": 0.07, "DD-r²SCAN": 0.06, "HISS": 0.07}, {"member": "Hf_Cd"}, {"member": "Ta_Cd", "HSE06": 0.07, "DD-r²SCAN": 0.08, "HISS": 0.03, "r²SCAN": 0.01}, {"member": "W_Cd"}, {"member": "Re_Cd", "note": "r²SCAN's rests on an extended curve.", "HSE06": 0.02, "HISS": 0.02, "r²SCAN": 0.0}, {"member": "Os_Cd", "HSE06": 0.03, "DD-r²SCAN": 0.07, "HISS": 0.01, "r²SCAN": 0.02}, {"member": "Ir_Cd", "note": "Its own record has further notes.", "HSE06": 0.02, "DD-r²SCAN": 0.0, "HISS": 0.05, "r²SCAN": 0.03}, {"member": "Pb_Cd", "HSE06": 0.04, "DD-r²SCAN": 0.02, "HISS": 0.01}]}]}